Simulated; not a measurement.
{"step": "CH3OH* → CH3* + OH*", "covered_by": "F*, 12 in the cell, or 11.8 a nm²", "face": "Ru(0001)", "about": "Part of a network of reactions for the thermal atomic layer deposition of Ru on itself. The slab was cut from the crystal at rev-vdW-DF2's lattice (a = 2.711, c = 4.276 Å), and is 6.4 Å thick, with its lowest 50% of atoms held. In rev-vdW-DF2's tests of this slab with Cl, CO and an adatom, a finer k-mesh than the energies' moved an energy of adsorption by up to 0.01 eV (0.5%), a wider cell (where the site was the same) by 0.01 eV (0.6%), and more held layers by 0.07 eV (3.3%), where the percentages are of those energies' mean size.", "method": "Plane-wave PAW DFT in our DFT code. rev-vdW-DF2 made the structures and vibrations, from starts that learned potentials proposed, and r²SCAN+rVV10, optB88-vdW and RPBE are single points on those structures. optB88-vdW is close kin to rev-vdW-DF2, so their agreement shows little. RPBE has no dispersion, so it binds large fragments too weakly, to the slab and to each other. A star marks what is adsorbed. Energies are electronic, with no zero-point energy unless they say so. PET-MAD ran with D3 dispersion. The slab is Ru64, with its lowest 32 atoms held, in a cell of 1.02 nm² by 22.5 Å, with a dipole correction. Its k-mesh is 2×2 shifted for structures and 3×3 shifted for energies, which are extrapolated from a Gaussian smearing of 0.2 eV. Each energy had a search for lower electronic states. rev-vdW-DF2's also tested for a magnet, and the other methods have spin only where it found one. In a bond or a structure the slab's atoms are marked (s) and the layer's (l), and z is from the slab's highest atom under the layer alone. Atoms count as bonded within 1.22 times the sum of their covalent radii plus 0.1 Å, and hollows of different stacking aren't told apart. Wavenumbers are with the slab held still, so by the reduced mass the stretch of a bond to one of its atoms is too low, by up to about half where that atom is much the lighter. The layer is held still too, so the stretch of a heavy atom's bond to one of its light atoms can be several times too low. The layer's copies are spectators, and whatever the equation names is added to them. Every structure has that same count, which stay whole on the slab but are arranged anew, and its energy is taken against the layer alone, as its own search arranged it, which needn't be the lowest way. What is added can squeeze the spectators into the rest of a small cell, which can cost more than on a wide face at this coverage. Only a metal atom that is added, bare or in a complex, may bond to spectators, and not if one of its ligands is their like. Any other bond to one counts as another species, and so as another step. Whether such a layer would form, or last at a process's temperature, isn't tested here. Each reactant and product is at its lowest found, in a cell of its own with the whole layer.", "the_layer_alone_in_rev-vdW-DF2": {"copies_by_their_bonds": {"F to 3 Ru": 8, "F to 1 Ru": 4}}, "search": "The learned potential PET-MAD began 18 scans and 40 guesses with the bonds half made, tried tops in 112 further arrangements of the spectators, and refined the lowest. DFT tried 3 of its lowest paths, and a lower one may exist. Moves between sites, of the spectators too, are taken to be faster than the step.", "known_errors": ["Against 15 barriers of small molecules on Ru, Rh, Ir and NiAl, derived from measurements (three are those of functionals that match molecular beams, one of them RPBE), the mean absolute error was 0.41 eV (46% of the mean size) in rev-vdW-DF2, 0.50 (55%) in r²SCAN+rVV10, 0.35 (39%) in optB88-vdW and 0.16 (18%) in RPBE. On average rev-vdW-DF2 put the 7 from the gas 0.56 eV (77%) too low, the 5 splittings on the surface 0.29 eV (31%) too low and the 3 recombinations 0.28 eV (22%) too high. In rev-vdW-DF2, 29 differences between them of over 0.2 eV (0.87 on average) were 58% off, and 86% had the right sign. So rev-vdW-DF2 missed our pass mark (0.2 eV and 25%, with differences under 50% off and 85% right in sign). RPBE met it. Trends between faces are barely tested. No measured case had a halogen, a precursor or a large ligand, or was on Mo or a silicide.", "That check is of clean faces. Among spectators only two values were checked, water's binding among O on Ru and CO's barrier to burning among O on Rh (with 0.44 of a layer, against the measured 0.5), and the mean absolute error was 0.18 eV (20% of the mean size) in rev-vdW-DF2, 0.33 (37%) in r²SCAN+rVV10, 0.18 (21%) in optB88-vdW and 0.27 (30%) in RPBE. These are too few for a pass.", "A lower arrangement may exist. A fragment that is no step's reactant has seldom had such a start.", "Of 161 random states and tops on covered faces, a search twice as long from another seed found one lower by over 0.1 eV for 29 (18%), by 1.12 eV at most, and only a higher one for 25. It found one for 1 of the 2 that had none.", "In 14 random cases with no spin in the narrower cells, VASP's r²SCAN+rVV10 gave the saddles' heights over their two ends within 0.008 eV of this program's on average (1.0% of their mean size), and 0.04 eV at worst."], "outcome": "The top is a saddle that was converged on DFT's forces, with a negative curvature along its mode. DFT relaxations from its two sides gave the structures before and after it. Those could stop at 0.05 eV/Å, so either may be a shelf and no true minimum.", "top_above_the_reactants_eV": {"covered": {"rev-vdW-DF2": 2.45, "r²SCAN+rVV10": 2.51, "optB88-vdW": 2.46, "RPBE": 2.74, "range": "0.29 eV, 11% of their mean size (0.06 eV without RPBE)"}, "clean": {"rev-vdW-DF2": 1.68, "r²SCAN+rVV10": 1.83, "optB88-vdW": 1.67, "RPBE": 1.82}}, "top_above_the_free_molecule_eV": {"covered": {"rev-vdW-DF2": 1.02, "r²SCAN+rVV10": 1.0, "optB88-vdW": 0.97, "RPBE": 2.2, "range": "1.23 eV, 95% of their mean size (0.05 eV without RPBE)", "signs": "agree"}, "clean": {"rev-vdW-DF2": 0.92, "r²SCAN+rVV10": 0.91, "optB88-vdW": 0.88, "RPBE": 1.7}}, "top_above_the_products_eV": {"covered": {"rev-vdW-DF2": 1.36, "r²SCAN+rVV10": 1.54, "optB88-vdW": 1.2, "RPBE": 1.18, "range": "0.36 eV, 27% of their mean size (0.34 eV without RPBE)"}, "clean": {"rev-vdW-DF2": 2.64, "r²SCAN+rVV10": 2.95, "optB88-vdW": 2.5, "RPBE": 2.38}}, "reaction_energy_eV": {"covered": {"rev-vdW-DF2": 1.09, "r²SCAN+rVV10": 0.97, "optB88-vdW": 1.26, "RPBE": 1.56, "range": "0.59 eV, 48% of their mean size (0.29 eV without RPBE)", "signs": "agree"}, "clean": {"rev-vdW-DF2": -0.96, "r²SCAN+rVV10": -1.12, "optB88-vdW": -0.83, "RPBE": -0.56}}, "rise_of_the_top_from_the_clean_face_eV": {"rev-vdW-DF2": 0.09, "r²SCAN+rVV10": 0.09, "optB88-vdW": 0.08, "RPBE": 0.5, "range": "0.42 eV, 221% of their mean size (0.01 eV without RPBE)", "signs": "agree"}, "rates": {"about": "By transition-state theory, at kT/h over the highest in free energy of the top and the two sides, with no tunnelling, diffusion or count of equivalent paths. Where two fragments meet, a constant is per site, and is to be multiplied by both coverages. The adsorbate's atoms vibrate harmonically on a rigid slab, with imaginary modes and those under 50 cm⁻¹ raised to that, which understates the entropy of what is loosely bound. They leave out the layer's own vibrations and the entropy of its arrangements.", "°C": [200, 300, 400], "forward": {"rev-vdW-DF2_zero_point_change_to_the_top_eV": -0.11, "rev-vdW-DF2_prefactor_over_the_top_at_300_°C_per_s": "2.7e+12", "log10_rate_constant_per_s": {"rev-vdW-DF2": [-12.6, -8.2, -5.1], "r²SCAN+rVV10": [-13.2, -8.7, -5.5], "optB88-vdW": [-12.7, -8.2, -5.1], "RPBE": [-15.7, -10.7, -7.2], "range": [3.1, 2.5, 2.1], "range_without_RPBE": [0.6, 0.5, 0.4]}}, "backward": {"rev-vdW-DF2_zero_point_change_to_the_top_eV": 0.01, "rev-vdW-DF2_prefactor_over_the_top_at_300_°C_per_s": "1.2e+13", "log10_rate_constant_per_s": {"rev-vdW-DF2": [-1.5, 1.0, 2.8], "r²SCAN+rVV10": [-3.5, -0.6, 1.5], "optB88-vdW": [0.2, 2.4, 4.0], "RPBE": [0.4, 2.6, 4.2], "range": [3.9, 3.2, 2.7], "range_without_RPBE": [3.7, 3.0, 2.5]}}, "from_the_gas": {"about": "Of an ideal gas that is trapped at every collision, and then either leaves or takes this step, on 15 sites a nm². It assumes a free way to where the path begins, which may be a ready hole in the layer, so the real chance may be orders of magnitude lower.", "collisions_per_site_and_s_at_10_Pa": [14000.0, 13000.0, 12000.0], "log10_chance_per_collision_if_the_way_in_is_free": {"rev-vdW-DF2": [-15.3, -13.3, -11.9], "r²SCAN+rVV10": [-15.1, -13.2, -11.8], "optB88-vdW": [-14.7, -12.9, -11.5], "RPBE": [-27.8, -23.7, -20.8], "range": [13.1, 10.8, 9.3], "range_without_RPBE": [0.6, 0.4, 0.4]}}}, "in_rev-vdW-DF2": {"apart": {"CH3OH*": "O to 1 Ru", "CH3*": "C to 2 Ru", "OH*": "O to 3 Ru"}, "along_the_path": {"before": {"eV_against_the_top_on_the_structures_mesh": -2.39, "parting_C1–O5_Å": 1.46, "bonded": "O to 1 Ru"}, "top": {"eV_against_the_top_on_the_structures_mesh": 0.0, "parting_C1–O5_Å": 2.16, "bonded": "O to 2 Ru"}, "after": {"eV_against_the_top_on_the_structures_mesh": -0.34, "parting_C1–O5_Å": 2.43, "bonded": "C to 1 Ru; O to 2 Ru"}}, "at_the_top": {"bonds_to_the_slab_Å": {"O5–Ru(s)": [2.07, 2.07]}, "own_bonds_Å": {"C1–H2": 1.09, "C1–H3": 1.09, "C1–H4": 1.09, "O5–H6": 1.02}, "bader_charge_e": 0.08, "bader_charges_e": {"C1": -0.04, "H2": 0.11, "H3": 0.12, "H4": 0.2, "O5": -0.93, "H6": 0.63}, "work_function_eV": {"the_layer_alone": 7.5, "with_it": 6.94}, "wavenumbers_cm-1": "286i 159 194 223 266 324 439 685 772 1013 1104 1161 1344 1367 2773 2985 3148 3195", "to_the_nearest_spectators_Å": ["H6–F(l) 1.50", "H4–F(l) 1.78", "O5–F(l) 2.58"], "structure_Å": "C1 0.00 0.00 2.74; H2 0.95 0.26 3.20; H3 -0.51 -0.90 3.07; H4 -0.61 0.84 2.42; O5 1.19 -1.42 1.64; H6 2.05 -1.01 2.03; Ru(s) 1.75 -2.50 -0.04; Ru(s) 0.40 -0.24 0.14; F(l) 3.34 -0.25 1.90; F(l) -1.32 2.37 1.84; F(l) -0.16 -3.61 1.63"}}, "run_times": ["a search for a fragment's layers with the learned potential PET-MAD (88 atoms): 1,569 s on 16 vCPUs (AMD EPYC).", "anneals by molecular dynamics, and relaxations with a learned potential, and not DFT (76 atoms): 120 s on one shared H100.", "relaxations with a learned potential, and not DFT (76 atoms): 2 s on one shared H100.", "rev-vdW-DF2 relaxation of a slab in our DFT code, 4 runs (76 atoms): 44 to 110 s each on 16 vCPUs (AMD EPYC).", "rev-vdW-DF2 single point on a slab in our DFT code, with a search for lower electronic states, 3 runs (76 to 82 atoms): 32 to 321 s each on 16 vCPUs (AMD EPYC, Intel Xeon).", "a search for a fragment's poses with the learned potential PET-MAD (70 atoms): 134 s on 16 vCPUs (AMD EPYC).", "a search for a step's saddles with the learned potential PET-MAD, 2 runs (70 to 82 atoms): 1,174 to 1,470 s each on 16 vCPUs (AMD EPYC, Intel Xeon).", "a search for a fragment's poses among spectators with the learned potential PET-MAD (82 atoms): 392 s on 16 vCPUs (Intel Xeon).", "rev-vdW-DF2 search for a saddle and its ends in our DFT code, with the learned potential PET-MAD choosing the steps (82 atoms): 945 s on 16 vCPUs (AMD EPYC).", "r²SCAN+rVV10 single point on a slab in our DFT code, with a search for lower electronic states, 2 runs (76 to 82 atoms): 122 to 167 s each on 16 vCPUs (AMD EPYC).", "optB88-vdW single point on a slab in our DFT code, with a search for lower electronic states, 2 runs (76 to 82 atoms): 39 to 81 s each on 16 vCPUs (AMD EPYC, Intel Xeon).", "RPBE single point on a slab in our DFT code, with a search for lower electronic states, 2 runs (76 to 82 atoms): 35 to 69 s each on 16 vCPUs (AMD EPYC).", "rev-vdW-DF2 force constants of an adsorbate by finite differences in our DFT code (82 atoms): 1,007 s on 16 vCPUs (Intel Xeon)."]}